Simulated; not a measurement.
{"formula": "C13H10N2O3", "space_group": "P-1", "property": "band gap", "method": {"name": "HSE06, without phonons or spin–orbit coupling, but for the values that name the coupling", "program": "dft", "known_error": ""}, "notes": ["Coordinates of k are in the reciprocal axes of the conventional cell."], "structure": {"cell": {"a": 5.196, "b": 7.904, "c": 12.945, "alpha": 100.91, "beta": 98.59, "gamma": 92.15}, "sites": [["C", "2i", 0.0651, 0.4507, 0.1563], ["C", "2i", 0.0793, 0.3527, 0.7008], ["C", "2i", 0.1195, 0.441, 0.806], ["C", "2i", 0.1465, 0.6266, 0.3677], ["C", "2i", 0.2037, 0.9345, 0.8046], ["C", "2i", 0.1993, 0.8456, 0.701], ["C", "2i", 0.288, 0.4287, 0.2252], ["C", "2i", 0.3302, 0.5158, 0.3308], ["C", "2i", 0.4005, 0.063, 0.8475], ["C", "2i", 0.3936, 0.8838, 0.6434], ["C", "2i", 0.4089, 0.7889, 0.5336], ["C", "2i", 0.4043, 0.896, 0.2078], ["C", "2i", 0.4077, 0.9887, 0.3098], ["H", "2i", 0.0102, 0.754, 0.5011], ["H", "2i", 0.0336, 0.3818, 0.0743], ["H", "2i", 0.0472, 0.7439, 0.6673], ["H", "2i", 0.0587, 0.9049, 0.8516], ["H", "2i", 0.2227, 0.2687, 0.6706], ["H", "2i", 0.2975, 0.4281, 0.8584], ["H", "2i", 0.2566, 0.9634, 0.355], ["H", "2i", 0.2545, 0.7947, 0.1711], ["H", "2i", 0.4303, 0.343, 0.196], ["H", "2i", 0.5048, 0.4998, 0.3839], ["O", "2i", 0.2446, 0.1096, 0.0074], ["O", "2i", 0.3798, 0.2224, 0.4989], ["O", "2i", 0.4391, 0.7168, 0.0099], ["N", "2i", 0.1783, 0.719, 0.474], ["N", "2i", 0.4029, 0.1589, 0.956]], "relaxed_in": "r²SCAN+rVV10", "starting_structure": "a measured one from the Crystallography Open Database"}, "values": {"band_gap_eV": 2.76, "gap_type": "indirect", "valence_top_at": "zone-boundary point k = (0, 0, 0.5)", "conduction_bottom_at": "zone-boundary point k = (0.5, −0.5, 0)", "least_direct_gap_eV": 2.86, "least_direct_gap_at": "zone-boundary point k = (0.5, −0.5, 0)", "band_gap_with_spin_orbit_eV": 2.76}, "ground_state": {"method": "r²SCAN+rVV10", "program": "dft", "energy_above_hull_meV_per_atom": 314, "band_gap_eV": 1.99, "magnetic_order": "none"}, "notes_on_the_results": {"notes": ["Spin–orbit coupling doesn't change the gap in r²SCAN on this structure, and so is taken not to change HSE06's.", "The remaining notes are on the crystal's structure and ground state.", "Its volume ends 8% smaller and its cell's b ends 6% shorter than in the measured structure from which it began. The calculation leaves out thermal and zero-point expansion."]}, "run_times": {"this_property": ["HSE06 single point with band energies (56 atoms, 20 k-points, bands at 8 k-points): 41 s on 32 vCPUs (Intel Xeon).", "r²SCAN single point, 2 runs (56 atoms): 12 s (20 k-points) and 30 s (96 k-points) on 16 vCPUs (Intel Xeon).", "r²SCAN single point with band energies, 3 runs (56 atoms, 20 k-points): from 7 s (bands at 15 k-points) to 39 s (bands at 110 k-points) on 16 vCPUs, summing to 70 s.", "r²SCAN+SOC single point with band energies (56 atoms, 20 k-points, with a search for the band edges over many further k-points): 32 s on 16 vCPUs (Intel Xeon).", "Together these used 60 vCPU-minutes.", "Of these, the runs added for a study of the band edges with spin–orbit coupling (methods run: r²SCAN, r²SCAN+SOC) used 38 vCPU-minutes.", "A calculation may also rest on runs that weren't added for it."]}}